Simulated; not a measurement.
{"formula": "Ru2Si", "space_group": "Pnma", "property": "core-level shift in X-ray photoemission", "of": {"line": "Si 2p", "reference": "silicon, in space group 227"}, "method": {"name": "r²SCAN without spin–orbit coupling, with a core electron lifted to the Fermi level on one atom in a supercell of 48 atoms, and the valence electrons relaxed (ΔSCF). Our own script subtracts the reference crystal's result", "program": "VASP 6.6.1, with our DFT code and pydefect 0.10.1 for a charged supercell's images", "known_error": "In our tests on 43 lines of metals it missed the measured shifts by 0.3 eV on average, and Pd's and Pt's in intermetallics were about 0.6 too high."}, "notes": ["The reference is counted from its valence band's top, so the shift is higher than it would be from its Fermi level, by up to its gap. The reference's hole is corrected for its periodic images, and that is subtracted with it.", "A positive shift is a higher binding energy than the reference's. The initial-state part is from the level's depth in the ground state, and the screening part is positive where the hole is screened less well than in the reference. Satellites, vibrations and surfaces are left out.", "The level's depth is from the crystal's own cell, and the screening part from two runs of the supercell with the same settings, with the hole and without. There the hole's atom is a species of its own, and the others may have softer PAW files.", "The reference was calculated at its measured structure."], "values": {"binding_energy_from_the_fermi_level_eV": 99.08, "binding_energy_shift_eV": 0.29, "initial_state_part_eV": 0.41, "screening_part_eV": -0.12, "counted_from": "the Fermi level", "reference_counted_from": "the valence band's top"}, "structure": {"cell": {"a": 5.263, "b": 4.004, "c": 7.394}, "sites": [["Ru", "4c", 0.0142, 0.25, 0.2124], ["Ru", "4c", 0.1671, 0.25, 0.5651], ["Si", "4c", 0.2003, 0.25, 0.9021]], "relaxed_in": "r²SCAN", "starting_structure": "a calculated one from the Materials Project"}, "ground_state": {"method": "r²SCAN", "program": "our DFT code", "energy_above_hull_meV_per_atom": 39, "magnetic_order": "none"}, "run_times": {"this_property": ["Our DFT code, r²SCAN DFPT permittivity and Born charges with their ground state (2 atoms, 9×9×9 k-mesh, 10×10×10 k-mesh for the field's response in a reduced basis): 9 s on 4 vCPUs (Intel Xeon).", "pydefect, image-charge correction: 2 s on 4 vCPUs (AMD EPYC).", "Its runs, timed or not, include those on its reference."]}}